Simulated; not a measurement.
{"formula": "DyCl3", "space_group": "Cmcm", "property": "surface energy and band edges", "of": {"face": "(0 2 1)", "termination": "Cl, with Dy at 1.53 Å beneath it as cut"}, "method": {"name": "r²SCAN+rVV10 on a slab, with HSE06 for the band edges that are marked so", "program": "our DFT code", "known_error": "In our tests on ten faces, ionisation energies were on average 0.4 eV off in HSE06 and 0.8 in r²SCAN, and up to 1.1 and 1.7 too low (MgO), and seven faces' affinities 0.3 and 0.4 eV off on average, and up to 0.9 and 1.2; the surface energy is untested."}, "notes": ["Layers, chains or molecules can stay where the learned potential left them, with forces under the limit, so the outer atoms' moves are unsure.", "The cut isn't flat, but goes round some atoms.", "The cut breaks 5.1 Dy–Cl (2.90 Å) bonds per nm², for the two new faces together.", "The band edges leave out the 4f levels of Dy, which may really lie in the gap and set the ionisation energy or the affinity.", "The slab is bare and stoichiometric. A learned potential (PET-OMat) chose its cut and starting positions, from which r²SCAN+rVV10 relaxed it, with its middle held. A reconstruction may have been missed.", "The remaining notes are on the crystal's structure and ground state.", "Dy is calculated as trivalent, with its 4f electrons held in the core, so their moment and levels are left out. Its PAW file is pslibrary's, regenerated with an added f projector that was set by agreement with VASP.", "The gap in r²SCAN+rVV10 is usually too narrow, but the 4f levels that are left out, above all Pr's and Tb's, can really lie inside a wide gap, and make the real one narrower still."], "structure": {"cell": {"a": 3.781, "b": 11.759, "c": 8.444}, "sites": [["Dy", "4c", 0, 0.2427, 0.25], ["Cl", "4c", 0, 0.5848, 0.25], ["Cl", "8f", 0, 0.1477, 0.5664]], "relaxed_in": "r²SCAN+rVV10", "starting_structure": "a measured one from the Crystallography Open Database", "slab": {"atoms": 40, "thickness_A": 24.1, "surface_cell": {"a": 3.78, "b": 10.46, "gamma": 79.6}}}, "values": {"surface_energy_J_per_m2": 0.24, "ionisation_energy_eV": 8.04, "electron_affinity_eV": 4.07, "ionisation_energy_hse06_eV": 8.58, "electron_affinity_hse06_eV": 3.78, "gap_at_face_eV": 3.97, "tensile_surface_stress_averaged_over_directions_N_per_m": 0.5, "outer_atoms_move_out_from_slab_middle_A": {"Cl": -0.02}}, "ground_state": {"method": "r²SCAN+rVV10", "program": "our DFT code", "energy_above_hull_meV_per_atom": 0, "magnetic_order_without_4f_moments": "none"}, "run_times": {"this_property": ["The learned potential PET-OMat, first guess at the structure, which DFT may not use (8 atoms): 9 s on 4 vCPUs (Intel Xeon).", "The learned potential PET-OMat, screening and relaxations of candidate slabs, 3 runs (at most 128 atoms): from 31 s (1 face) to 2.2 min (13 faces) on 16 vCPUs, summing to 3.7 min.", "Our DFT code, r²SCAN+rVV10 relaxation in a fixed cell, 6 runs (cell with vacuum): from 10 s (24 atoms, 15 k-points, 4 steps) to 36 s (32 atoms, 10 k-points, 2 steps) on 16 vCPUs, summing to 1.8 min.", "Our DFT code, r²SCAN+rVV10 single point, 7 runs: from 6 s (8 atoms, 108 k-points) to 36 s (24 atoms, 8 k-points, cell with vacuum) on 4 vCPUs (Intel Xeon), summing to 2.2 min.", "Our DFT code, r²SCAN+rVV10 single point, 5 runs (cell with vacuum): from 5 s (16 atoms, 36 k-points) to 15 s (40 atoms, 12 k-points) on 16 vCPUs (AMD EPYC), summing to 43 s.", "Our DFT code, r²SCAN+rVV10 single point with band energies, 3 runs (cell with vacuum): from 16 s (24 atoms, 36 k-points, bands at 32 k-points) to 32 s (40 atoms, 12 k-points, bands at 24 k-points) on 16 vCPUs (AMD EPYC), summing to 66 s.", "Our DFT code, r²SCAN+rVV10 single point with band energies, 2 runs (8 atoms, bands at 1 k-point): 7 s (45 k-points) and 8 s (48 k-points) on 4 vCPUs (Intel Xeon).", "Our DFT code, HSE06 single point with band energies (8 atoms, 45 k-points, bands at 1 k-point): 27 s on 16 vCPUs (AMD EPYC).", "Our DFT code, HSE06 single point, 3 runs (8 k-points, cell with vacuum): from 85 s (16 atoms) to 8.9 min (24 atoms) on 16 vCPUs (AMD EPYC), summing to 14 min.", "Together these used 5.9 vCPU-hours.", "These runs were for 3 cuts of its faces together."]}}